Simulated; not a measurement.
{"formula": "Sr3Zn8", "space_group": "Immm", "property": "plasma frequency and Fermi velocity", "method": {"name": "r²SCAN", "program": "The DFT code and BoltzTraP2 26.3.1", "known_error": "In our tests on 28 metals, its plasma frequencies missed the measured ones by 13% in the median and were mostly too high, most of all in the magnets Fe and FeSn, at 1.7 and 2.6 times the measured."}, "notes": ["BoltzTraP2 interpolated the bands from 2568 irreducible k-points. The sums over the Fermi surface are at 300 K, without spin–orbit coupling. The plasma frequency is Drude's, unscreened. All electrons are taken to have one mean free path λ, which isn't calculated. Correlations that make electrons heavier are left out."], "values": {"plasma_frequency_eV": 4.71, "rms_fermi_velocity_1e5_m_per_s": 5.66, "resistivity_times_mean_free_path_1e-16_ohm_m2": 13.4, "lowest_plasma_frequency_eV": 3.76, "highest_plasma_frequency_eV": 5.13, "resistivity_times_mean_free_path_along_best_axis_1e-16_ohm_m2": 10.8, "resistivity_times_mean_free_path_along_worst_axis_1e-16_ohm_m2": 21.8}, "structure": {"cell": {"a": 4.365, "b": 4.416, "c": 26.056}, "sites": [["Sr", "2a", 0, 0, 0], ["Sr", "4j", 0.5, 0, 0.3493], ["Zn", "4i", 0, 0, 0.2494], ["Zn", "4i", 0, 0, 0.4498], ["Zn", "4j", 0.5, 0, 0.1006], ["Zn", "4j", 0.5, 0, 0.1993]], "relaxed_in": "r²SCAN", "starting_structure": "a calculated one from the Alexandria database"}, "ground_state": {"method": "r²SCAN", "program": "dft", "energy_above_hull_meV_per_atom": 6, "magnetic_order": "none"}, "notes_on_the_results": {"notes": ["The plasma frequency is 5.13 eV along b, 5.10 along a and 3.76 along c, with a root mean square of 4.71. On their own k-mesh, these sums have 0.60 states per eV and atom at the Fermi level.", "The resistivity times λ is 10.8 × 10⁻¹⁶ Ω m² along b, 11.7 along a and 21.8 along c, with a harmonic mean of 13.4."]}, "run_times": {"this_property": ["r²SCAN single point with band energies, 11 runs (11 atoms, 200 k-points): from 12 s (bands at 67 k-points) to 39 s (bands at 856 k-points) on 16 vCPUs (AMD EPYC), summing to 4.8 min.", "BoltzTraP2, band interpolation and Boltzmann transport, 5 runs (11 atoms, 11 bands): from 5 s (67 irreducible k-points) to 53 s (2,568 irreducible k-points) on 4 vCPUs (AMD EPYC), summing to 83 s.", "Together these used 82 vCPU-minutes."]}}